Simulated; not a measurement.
{"formula": "CaMg2N2", "space_group": "P-3m1", "property": "spin–orbit splittings at the band edges", "method": {"name": "r²SCAN with spin–orbit coupling", "program": "dft", "known_error": "In our tests on 11 semiconductors with no atom heavier than tellurium, r²SCAN's split-off energies were typically 5% under the measured ones (in Carrier and Wei, arXiv:cond-mat/0403409), while its gaps are usually too narrow, and its spin splittings have had only one test against measurement (Sakano et al., arXiv:1205.3005)."}, "notes": ["The bands, and so the gap, were made self-consistent with spin–orbit coupling, with no atom moved.", "The crystal has an inversion, which with time reversal keeps every level twofold, so no band's spins are split.", "The remaining notes are on the crystal's structure and ground state.", "The gap in r²SCAN is typically 20 to 30% too narrow, by our tests."], "structure": {"cell": {"a": 3.53, "c": 6.055}, "sites": [["Ca", "1a", 0, 0, 0], ["Mg", "2d", "1/3", "2/3", 0.3598], ["N", "2d", "1/3", "2/3", 0.733]], "relaxed_in": "r²SCAN", "starting_structure": "a calculated one from the Materials Project"}, "values": {"r²SCAN_gap_without_the_coupling_eV": 2.77, "r²SCAN_gap_with_the_coupling_eV": 2.77, "valence_top_at": "Γ", "conduction_bottom_at": "Γ", "valence_spin_splitting_meV": 0, "valence_spin_splitting_coefficient_α_eV_Å": 0, "conduction_spin_splitting_meV": 0, "conduction_spin_splitting_coefficient_α_eV_Å": 0}, "measured": ["The measured band gap is about 3.2 eV, a direct gap, at room temperature, by diffuse reflectance, on a polycrystal, taken here to be of the form with space group P-3m1 (Tsuji et al., arXiv:1902.10495, 2019).", "A measured gap includes the effects of vibrations and of spin–orbit coupling, which usually narrow it, and an optical one is lower again by the exciton's binding. Where the gap is indirect, a value that isn't said to be direct or indirect may be the lowest direct gap.", "Measured: band gap 3.25 eV (powder, optical reflectance).", "Measured: band gap 3.2 eV (trigonal P-3m1, powder, 300 K, diffuse reflectance)."], "ground_state": {"method": "r²SCAN", "program": "dft", "energy_above_hull_meV_per_atom": 0, "magnetic_order": "none"}, "notes_on_the_results": {"notes": ["Without the coupling, the valence edge at Γ has three levels within 67 meV. With it, the second pair of levels there lies 62 meV lower than the first, and the third 76 meV lower. The closest fit to one threefold level has a split-off energy of 19 meV. That doesn't count as a value, since unrelated levels can fit so small an energy by chance.", "Without the coupling, the conduction edge isn't a threefold level that lies clear of the other bands, so it gets no split-off energy."]}, "run_times": {"this_property": ["r²SCAN+SOC single point with band energies (5 atoms, 196 k-points, with a search for the band edges): 7 s on 16 vCPUs (AMD EPYC)."]}}